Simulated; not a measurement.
{"formula": "ZrSiTe", "space_group": "P4/nmm", "property": "Bader charges", "method": {"name": "r²SCAN+rVV10, with Bader's analysis of the density", "program": "our DFT code", "known_error": "In our tests on over 100 crystals, our DFT code's and VASP's mean charges of an element differed by 0.01 e in the median, and by about 0.3 e at most, in perchlorates, where our DFT code's match a calculation with all the electrons."}, "notes": ["A Bader charge is not an oxidation state: in a salt it's usually smaller, and in an alloy it also counts how the atoms share the space.", "Our own script averages the atoms' charges, and gives any maximum of the density on a bond between two like atoms of a non-metal or metalloid to those atoms.", "Electrons between the atoms, as in an electride, count as an atom's unless the density has a maximum there.", "The values leave out spin–orbit coupling."], "values": {"mean_charges_e": {"Zr": 1.59, "Si": -0.66, "Te": -0.93}, "mean_basin_volumes_Å3": {"Zr": 14.5, "Si": 19.1, "Te": 33.4}}, "structure": {"origin_choice": 2, "cell": {"a": 3.683, "c": 9.877}, "sites": [["Zr", "2c", 0.25, 0.25, 0.2156], ["Si", "2a", 0.75, 0.25, 0], ["Te", "2c", 0.25, 0.25, 0.6485]], "relaxed_in": "r²SCAN+rVV10", "starting_structure": "a measured one from the Crystallography Open Database"}, "ground_state": {"method": "r²SCAN+rVV10", "program": "our DFT code", "energy_above_hull_meV_per_atom": 0, "magnetic_order": "none"}, "run_times": {"this_property": ["Our DFT code, r²SCAN+rVV10 single point with Bader charges (6 atoms, 726 k-points): 11 s on 4 vCPUs (AMD EPYC)."]}}